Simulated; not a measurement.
{"formula": "Sr2Ca4La", "space_group": "P3m1", "property": "magnetic ground state among collinear orders", "method": {"name": "r²SCAN", "program": "dft", "known_error": "On metals with no moment on V to Ni or in an f shell in our tests, it told rightly whether a magnet has a net moment or is an antiferromagnet in 4 of 7, gave moments to 7 of 18 that have no magnetic order, and made weak magnets' moments several times too large. Its competing phases and elements may have used any of our builds. Put on one zero, their energies agreed within 0.13 meV per atom in nine of ten, but about one magnetic run in fifty ended in another state."}, "notes": ["The moments are spins alone, and a site's is that within a sphere whose radius is about 0.4 of its atom's shortest bond.", "A label such as Ca1 counts that element's sites, in the structure's order.", "r²SCAN can give a metal moments that are too large, or that the real one lacks, and can choose the wrong order."], "caution": "Some of these results are doubtful; see the notes after them.", "values": {"magnetic_order": "antiferromagnetic", "kind_of_order_is_decided_in_this_method": true, "net_moment_μB_per_formula_unit": 0.0, "site_moments_μB": {"Ca1": [0.06, -0.06], "Ca3": [0.07, -0.07], "La": [0.27, -0.27]}}, "structure": {"cell": {"a": 4.026, "c": 23.008}, "sites": [["Sr", "1a", 0, 0, 0], ["Sr", "1a", 0, 0, 0.294], ["Ca", "1b", "1/3", "2/3", 0.146], ["Ca", "1b", "1/3", "2/3", 0.4397], ["Ca", "1c", "2/3", "1/3", 0.5796], ["Ca", "1c", "2/3", "1/3", 0.8509], ["La", "1a", 0, 0, 0.7147]], "relaxed_in": "r²SCAN", "starting_structure": "a calculated one from the Alexandria database"}, "ground_state": {"method": "r²SCAN", "program": "dft", "energy_above_hull_meV_per_atom": 26}, "notes_on_the_results": {"notes": ["By their coarse meshes of k-points, the list's energies can be several meV off.", "Spins are parallel out to 22.42 Å, and opposed in all of the La–La pairs at 23.01 Å and in all at 23.36 Å. The spins form alternating (001) layers, 23.0 Å apart.", "This is the lowest state found from five collinear starts. The list's distances and energies, per La, are from rougher runs with fewer k-points, on the structure relaxed from parallel spins. With the two compared states relaxed and with the full k-points, this state lies 28 meV per La below parallel spins."]}}